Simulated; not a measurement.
{"film": "TiSi2", "face": "C54-TiSi₂(131)", "precursor": "TiF4", "co_reactants": ["SiH4"], "about": "A calculated cycle of thermal atomic layer deposition (ALD), in growth on one face of the film itself, so it says nothing of nucleation on another material. Its values are calculated, and use a measurement only where they say so. The precursor and the process may never have been tried, and volatility wasn't calculated. * marks an adsorbed species, (g) a gas and (s) a solid. Formulas show which atoms are joined, and no multiple bonds.", "caveat": "In rev-vdW-DF2's tests of this slab with Cl, CO and an adatom, a finer k-mesh than the energies' moved an energy of adsorption by up to 0.01 eV (0.8%), a wider cell (where the site was the same) by 0.008 eV (0.5%), and more held layers by 0.01 eV (0.7%), where the percentages are of those energies' mean size. By rev-vdW-DF2's static energies this ending would take up more Si even at the film's Si-poor limit, so a lone fragment here binds to a face that would probably be partly covered. The film is taken to be this form of the crystal, though it may grow in another, or be amorphous.", "series": ["Thermal ALD on C54-TiSi₂(131) with SiH4, in which the metal's precursor changes", "Thermal ALD on C54-TiSi₂(131) from TiF4, in which the co-reactant changes", "Thermal ALD from TiF4 and SiH4, in which the film or its face changes"], "conditions": "TiF4 at 10 Pa for 2 s, then SiH4 at 100 Pa for 10 s, each followed by 5 s in vacuum.", "method": {"slab": "The slab was cut from the crystal at rev-vdW-DF2's lattice (a = 4.805, b = 8.267, c = 8.541 Å), and is 7.5 Å thick, with its lowest 50% of atoms held and Si and Ti outermost. In rev-vdW-DF2 its surface energy is 10% above that of the lowest face that was tried, (111), at chemical potentials midway between those of the film's equilibria with its two neighbouring solids.", "dft": "Plane-wave PAW DFT in our DFT code. Each adsorbed fragment and each step was calculated alone on a slab about 11 to 14 Å wide. Learned potentials proposed poses and paths, and rev-vdW-DF2 gave the structures and the adsorbates' harmonic vibrations. r²SCAN+rVV10, optB88-vdW and RPBE are single points on those. optB88-vdW is close kin to rev-vdW-DF2, so their agreement shows little. RPBE has no dispersion, and can leave a molecule unbound on those structures, which acts as a false barrier to its landing, so its kinetics means little for bulky precursors.", "network": "The steps were listed by rule: the loss of each ligand, the scissions of small fragments, chosen transfers of H and of ligands, and the ways to volatile products. A step outside that list may be faster. A metal complex or silane that any of our cycles doses is taken only in the pose in which it lands, even where a step makes it on the face. Some have a form that is lower by 0.2 to about 2 eV, so such a step can be far too slow.", "rates": "Harmonic transition-state theory, on the adsorbates' own modes less a saddle's lowest, with those under 50 cm⁻¹ raised to that, and ideal gases with their full entropy. There's no tunnelling, and equivalent paths count once. Diffusion and a molecule's landing in its adsorbed state are assumed to have no barrier. An atom joins or leaves a solid, with no barrier, as a bare adatom. On a flat face a lone one usually lies well above the solid, so the last ligand may leave more easily at a real step or island. A metal atom can also do so with one of the face's O, as at a kink, and in a further run with one halogen. Either can give etching, which may or may not be real. Where DFT's layers of a compound film's own elements, or of Al or Zn, gather into islands, atoms also pass straight between those and the solids, which can speed etching as well as growth, though a step's values are a lone adatom's. Other atoms first have to leave theirs.", "simulation": "Our own mean-field rate equations, with 15 sites a nm² and nothing fitted to measurements, ran from the clean face for up to 100 cycles. Residues can go on building up for thousands, so even a growth that isn't marked as still changing may later fall, or stop. By-products never return, one with a metal, Si or B but no C or H leaves no faster than its vapour pressure in that functional allows (where it isn't also a reactant, and the calculated solids and 100 Pa of O2 can make it up; RPBE's is often many powers of ten above the others', and can give false etching), and the face keeps its structure. In a cycle, residues stay on top and block the face, and a solid that their chemical potentials favour is only noted. The precursor was also run by itself, on the steps that all its cycles on this face share, and once more with its metal's carbides, nitrides, oxides and phosphides free to grow and one atomic layer of the film within reach. Any carbon of its own can also become graphite, with no barrier, in a third such run, and in no other. In those three its own O, and its N except on a nitride, are crowded as its other fragments are. No other solid has a surface of its own, so the model can miss the growth of an oxide that ends a real window. The cycles ended sooner only where they repeated exactly, or were very slow to integrate. Any others are marked as still changing if their deposit varied by over 5% plus 0.005 atoms a nm² in the last 30, unless they swing. A swing's mean can depend on the time steps. The metal and each calculated compound of the film's two elements can grow, with no barrier to nucleation or to mixing, though a bare metal atom reaches a compound only through its pure solid, and one atomic layer of the earlier film can react in each cycle, or in the whole of a reactant's run by itself. Many windows rest on that depth. Si or B that nothing takes up stays adsorbed, so its dose limits itself by assumption. Bare foreign adatoms that are under 1e-20 a site name no solid, unless the face also holds islands of them, or bare carbon chains.", "crowding": "A fragment's binding weakens as in DFT's layers of it, or of one with the same two or more atoms other than H, and steeply beyond the densest, which a small cell can make too sharp for a large ligand. Any other, and NH3, is raised by the layer's spreading pressure times its van der Waals footprint, and if it's volatile by at most its binding. Any attraction in DFT's layers is left out, unless single atoms gather into islands. A gas with a calculated vapour pressure counts as volatile above 1e-4 Pa, a sharp switch that can itself start or stop the growth. Only this cycle's own layers lend their curves, so another cycle on this face may crowd the same fragment differently. A molecule that may lie on top of the layer takes almost no room, so one that evaporates slowly can pile up past a layer. A metal complex's saddle is raised as its reactants are, and any other by the mean of its two sides. There are no hydrogen bonds between unlike species, so NH3 and H2O are hindered too much. In 5678 of our rev-vdW-DF2 calculations of a fragment or a saddle in a layer of another, made after this rule was chosen, the mean rise was 0.52 eV, and 0.80 eV by this rule, whose mean error was 0.50 eV (77% of the rises' mean size). 40% of those layers were of O, CO, Cl or F, and 75% on pure metals. A full layer can jam, since a step's products need their whole size in it, which can give a false lack of growth. Growth can be very sensitive to those sizes: making one residue 7% smaller cut one cycle's a hundredfold, and giving fragments that differ only in H their own sizes, in place of one, moved some onsets by over 200 K, in several functionals alike. The model also assumes that H crowds only H, that bare metal atoms crowd only each other, that a co-reactant's own O, N, halogen, Si, B, Al or Zn species crowd only each other (but for O beside a halide or oxide precursor), and that all the rest crowd each other. In DFT's layers those groups do crowd each other. The assumption stands in for a real layer's defects and for reactions on top of it, so the groups' amounts can add up to more than a real face holds. One further run has a single group."}, "checks_against_measurements": ["This model missed our pass mark against published processes (70% of each outcome right, and temperatures within 50 K, better than guessing their median and 75% in order). So did an earlier version, whose cases guided its changes. It ran at its own doses, on flat faces, and is fitted to no case, but wasn't built blind to any. Growth counted, self-limited or not, at any temperature that the paper tried, unless one foreign solid stayed favoured. The figures are rev-vdW-DF2's. Its new cases are too few for a pass. Of 6 processes that grew the metal, it grew it in 3, but all of those are just old cases with one more dose. In 6 that grew an oxide or a nitride, it grew no metal, but nothing else either. For 7 precursors, its temperatures of decomposition were a mean 219 K from the published ones (42% of the absolute temperature; +162 K with its sign), or 120 K (23%; +40 K) if their carbon can become graphite, against 85 K for guessing their median. Many of the published ones are only upper bounds, and one is disputed. On the old cases, which are no test of the changes, it grew the metal in 19 of the 24 that did (RPBE in 4, and rev-vdW-DF2 in 2 if every adsorbate crowds every other), and wrongly in 3 of the 11 that didn't. It was off by 78 K (16%; +58 K) in 18 lowest reported temperatures of growth, against 47 K for guessing, and by 267 K (50%; +255 K) in 8 of decomposition, or 126 K (24%; +37 K) with graphite, against 86 K. Temperatures outside 50 to 650 °C count as those ends, and without graphite 9 of the 15 precursors didn't decompose below 650 °C. Most of the processes that grew the metal burn the ligands of Ru, Rh or Ir, and none confirms the model's growth from a chloride, or of a silicide or an aluminide.", "The model also missed our pass mark on published processes for Co, Cu, Ni, Pt, W and four nitrides, with no silicide or aluminide among them. They were listed beforehand, but the model was then changed after runs on closely related cycles, and a few weren't calculated. In rev-vdW-DF2 it grew the metal in 13 of 15 that did (7 if every adsorbate crowds every other, and 4 in RPBE), though two of those were only a Cu precursor's own decomposition. The count stayed at 13 until more of nitrogen's steps were added, which made it 14, but that came after these results had been seen, so the gain is no test. It grew the metal in just 2 of 12 more that had been set aside as poorer tests. It grew a conducting nitride in 2 of 10 that did, and only from 450 °C. Of 28 that gave an oxide, another nitride or nothing, it wrongly grew the conductor in 11 (4 with that crowding), and nothing in 14. With O₂ or O₃ as the only co-reactant, all 12 processes of Co, Cu, Ni and W really gave oxides, but it gave the metal in 7. It was off by a mean 122 K (23% of the absolute temperature; +89 K with its sign) in 11 lowest reported temperatures of growth, most of all on the nitrides, against 79 K for guessing their median. In 11 temperatures of decomposition, many only bounds and none on Cu or Ni, it was off by 264 K (51%; +264 K), or 135 K (26%; +84 K) with graphite, against 66 K. Those figures count as 650 °C the 2 that didn't grow below that, and the 7 that didn't decompose (1 with graphite).", "Against the tabulated enthalpies of 26 whole reactions of 12 precursors (halides, carbonyls and RuO₄), for each molecule of precursor, the mean absolute error was 1.57 eV (47% of the mean size) in rev-vdW-DF2, 1.59 (47%) in r²SCAN+rVV10, 1.94 (57%) in optB88-vdW and 1.76 (52%) in RPBE. Every one was too far uphill in every method, so the methods' spread doesn't show this error. VASP repeated three of them in all but RPBE, and was a further 0.05 to 0.36 eV uphill (2% to 13% of the error). In rev-vdW-DF2, 93 differences between them of over 0.3 eV (5.1 on average) were 15% off, and 95% had the right sign. So rev-vdW-DF2 missed our pass mark (0.5 eV and 15%). For 3 that burn two precursors' ligands, the mean absolute error was 5.53 eV (8.9% of the mean size) in rev-vdW-DF2, 4.46 (7.1%) in r²SCAN+rVV10, 5.67 (9.1%) in optB88-vdW and 4.88 (7.8%) in RPBE. So rev-vdW-DF2 missed our pass mark (the same).", "Against 15 barriers of small molecules on Ru, Rh, Ir and NiAl, derived from measurements (three are those of functionals that match molecular beams, one of them RPBE), the mean absolute error was 0.41 eV (46% of the mean size) in rev-vdW-DF2, 0.50 (55%) in r²SCAN+rVV10, 0.35 (39%) in optB88-vdW and 0.16 (18%) in RPBE. On average rev-vdW-DF2 put the 7 from the gas 0.56 eV (77%) too low, the 5 splittings on the surface 0.29 eV (31%) too low and the 3 recombinations 0.28 eV (22%) too high. In rev-vdW-DF2, 29 differences between them of over 0.2 eV (0.87 on average) were 58% off, and 86% had the right sign. So rev-vdW-DF2 missed our pass mark (0.2 eV and 25%, with differences under 50% off and 85% right in sign). RPBE met it. Trends between faces are barely tested. No measured case had a halogen, a precursor or a large ligand, or was on Mo or a silicide.", "Against 9 binding energies of H, O and small molecules on Ru, Rh and Ir, derived from measurements, the mean absolute error was 0.33 eV (29% of the mean size) in rev-vdW-DF2, 0.49 (43%) in r²SCAN+rVV10, 0.33 (29%) in optB88-vdW and 0.29 (25%) in RPBE. In rev-vdW-DF2, all of them were too strong. RPBE's error is mostly that of NH₃ and two alkanes, which it binds too weakly or not at all. In rev-vdW-DF2, 7 differences between them of over 0.2 eV (0.61 on average) were 25% off, and 100% had the right sign. So rev-vdW-DF2 missed our pass mark (0.2 eV and 25%, with differences under 50% off and 85% right in sign). Trends between faces are barely tested. No measured case had a halogen, a precursor or a large ligand, or was on Mo or a compound."], "this_network": {"fragments": 25, "steps": {"with a saddle": 30, "with no saddle on their lowest proposed path": 1, "with an estimated top": 2, "dropped, since a fragment of theirs falls apart by itself": 1}, "layers": 7}, "how_steps_are_given": "Each functional's list is the reaction energy and the barrier (electronic, in eV), and log10 of the rate constant per second at 200, 300 and 400 °C. All are for the bare face, and count from reactants that lie apart, so crowding changes them. A rate is the constant times each reactant's coverage, and a landing's is for one site at its dose's pressure. The bonds and the prefactor are rev-vdW-DF2's, and the prefactor goes with the electronic barrier at 300 °C. The lists of fastest steps rank only scissions, chosen transfers and desorption, and not additions or most other reverse steps, which may be faster.", "cycle": {"simulation": "rev-vdW-DF2's at 400 °C", "outcome": "self-limited growth", "its last cycle's balance for each Ti atom, to two figures, without traces but with side reactions, which an endless supply of gas can make huge": "44 TiF4(g) + 26 SiH4(g) → TiSi2(s) + 43 TiF3(g) + 24 SiF2(g) + 51 H2(g)", "doubt": "For its gases to leave at 400 °C, the model's crowding has to weaken their binding: TiF3's by at least 1.4 eV. On a real face they may stay, or react in another way.", "route": "One closed route along that cycle's net flows, for one unit of TiSi2. Others run beside it, so its net reaction needn't be the balance.", "net": {"reaction": "TiF4(g) + 4 SiH4(g) → TiSi2(s) + 2 SiF2(g) + 8 H2(g)", "electronic energy, and free energy at 200, 300 and 400 °C with each gas at 1 bar, in eV": {"rev-vdW-DF2": [1.43, -1.61, -2.18, -2.77], "r²SCAN+rVV10": [2.19, -0.85, -1.42, -2.01], "optB88-vdW": [1.9, -1.14, -1.71, -2.3], "RPBE": [2.35, -0.7, -1.27, -1.85]}, "agreement": "The functionals agree on the sign at 300 °C, where they differ by up to 0.91 eV, or 55% of its mean size.", "by_other_methods": {"about": "Enthalpy at 298 K, partly from measurement. The gases and the solid's free atoms are in each method, in Gaussians, with rev-vdW-DF2's vibrations. The atoms condense by their elements' measured enthalpies of sublimation (CRC Handbook, 2000), and a compound forms from its elements in rev-vdW-DF2. It has no spin–orbit coupling, whose lowering of a heavy atom would put deposition further downhill. No rate or simulation uses it. Against the tabulated enthalpies of 12 reductions of gaseous halides and oxides by H₂, the mean absolute error was 0.46 eV (20% of the mean size) in ωB97M-V, 0.55 (23%) in ωB97M(2) and 0.35 (15%) in CCSD(T). So ωB97M-V missed our pass mark (0.5 eV and 15%). On the 26 reactions by which the slabs' methods were checked, the mean absolute error was 0.72 eV (21% of the mean size) in ωB97M-V, 0.85 (25%) in ωB97M(2) and 0.32 (9.4%) in CCSD(T). On the 3 that burn ligands, the mean absolute error was 1.68 eV (2.7% of the mean size) in ωB97M-V, 1.68 (2.7%) in ωB97M(2) and 0.32 (2.1%) in CCSD(T) (on the 1 that gave a value). No scored case had Rh or Ir.", "enthalpy_at_25_°C_eV": {"CCSD(T)": 0.62, "ωB97M-V": 0.48, "ωB97M(2)": 0.85}}}, "doses": [{"dose": "TiF4", "sum": "TiF4(g) + 1/2 Si* → TiF3* + 1/2 SiF2(g)", "steps": [{"step": "TiF4(g) → TiF4*", "rev-vdW-DF2": [-2.57, 0.0, 3.9, 3.8, 3.8], "r²SCAN+rVV10": [-2.91, 0.0, 3.9, 3.8, 3.8], "optB88-vdW": [-2.68, 0.0, 3.9, 3.8, 3.8], "RPBE": [-1.59, 0.0, 3.9, 3.8, 3.8]}, {"step": "TiF4* → TiF3* + F*", "rev-vdW-DF2": [-0.86, 0.3, 9.7, 10.3, 10.6], "r²SCAN+rVV10": [-0.86, 0.36, 9.1, 9.8, 10.2], "optB88-vdW": [-0.87, 0.31, 9.6, 10.2, 10.6], "RPBE": [-0.91, 0.21, 10.7, 11.1, 11.3], "bonds_at_the_saddle": "Ti–F 3.04 Å", "log10_prefactor": 12.9}, {"step": "Si* + F* → SiF*", "times": "1/2", "rev-vdW-DF2": [0.88, 0.99, 1.7, 3.5, 4.8], "r²SCAN+rVV10": [0.81, 0.97, 1.9, 3.7, 5.0], "optB88-vdW": [0.91, 1.02, 1.4, 3.3, 4.6], "RPBE": [0.87, 0.99, 1.7, 3.5, 4.8], "bonds_at_the_saddle": "F–Si 1.67 Å", "log10_prefactor": 12.2}, {"step": "SiF* + F* → SiF2*", "times": "1/2", "rev-vdW-DF2": [0.36, 0.4, 8.0, 8.8, 9.3], "r²SCAN+rVV10": [0.29, 0.38, 8.3, 9.0, 9.5], "optB88-vdW": [0.37, 0.42, 7.8, 8.6, 9.2], "RPBE": [0.43, 0.47, 7.3, 8.1, 8.8], "bonds_at_the_saddle": "F–Si 2.11 Å", "log10_prefactor": 12.3}, {"step": "SiF2* → SiF2(g)", "times": "1/2", "rev-vdW-DF2": [2.49, 2.49, -8.6, -4.1, -1.0], "r²SCAN+rVV10": [2.98, 2.98, -13.8, -8.4, -4.7], "optB88-vdW": [2.43, 2.43, -7.9, -3.6, -0.6], "RPBE": [1.97, 1.97, -3.0, 0.5, 2.9], "log10_prefactor": 17.8}]}, {"dose": "SiH4", "sum": "TiF3* + 4 SiH4(g) → TiSi2(s) + 3/2 SiF2(g) + 8 H2(g) + 1/2 Si*", "steps": [{"step": "TiF3* → TiF2* + F*", "rev-vdW-DF2": [-0.05, 1.04, 1.6, 3.5, 4.9], "r²SCAN+rVV10": [0.02, 0.3, 2.5, 4.0], "optB88-vdW": [-0.06, 1.03, 1.7, 3.6, 5.0], "RPBE": [0.02, 1.04, 1.6, 3.6, 4.9], "bonds_at_the_saddle": "Ti–F 3.78 Å", "log10_prefactor": 12.7}, {"step": "TiF2* → TiF* + F*", "rev-vdW-DF2": [0.96, 1.18, 0.2, 2.4, 3.9], "r²SCAN+rVV10": [0.97, 1.09, 1.1, 3.2, 4.6], "optB88-vdW": [0.93, 1.11, 0.9, 3.0, 4.4], "RPBE": [0.85, 1.21, -0.1, 2.1, 3.7], "bonds_at_the_saddle": "Ti–F 3.19 Å", "log10_prefactor": 12.8}, {"step": "SiH4(g) → SiH4*", "times": "4", "rev-vdW-DF2": [-1.11, 0.0, 5.2, 5.1, 5.1], "r²SCAN+rVV10": [-1.18, 0.0, 5.2, 5.1, 5.1], "optB88-vdW": [-1.02, 0.0, 5.2, 5.1, 5.1], "RPBE": [-0.44, 0.0, 5.2, 5.1, 5.1]}, {"step": "TiF* → Ti* + F*", "rev-vdW-DF2": [0.51, -0.1, 2.2, 3.9], "r²SCAN+rVV10": [0.65, -1.5, 1.1, 2.9], "optB88-vdW": [0.52, 0.2, 2.5, 4.0], "RPBE": [0.49, 0.8, 2.9, 4.5], "bonds_at_the_saddle": "Ti–F 3.61 Å", "log10_prefactor": 13.2}, {"step": "SiH4* → SiH3* + H*", "times": "4", "rev-vdW-DF2": [-0.57, 0.07, 12.8, 12.9, 13.0], "r²SCAN+rVV10": [-0.65, 0.09, 12.7, 12.8, 12.9], "optB88-vdW": [-0.52, 0.09, 12.6, 12.7, 12.8], "RPBE": [-0.57, 0.06, 12.9, 13.0, 13.0], "bonds_at_the_saddle": "Si–H 2.00 Å", "log10_prefactor": 13.5}, {"step": "SiH3* → SiH2* + H*", "times": "4", "rev-vdW-DF2": [-0.07, 0.37, 9.9, 10.6, 11.0], "r²SCAN+rVV10": [-0.07, 0.4, 9.7, 10.3, 10.8], "optB88-vdW": [-0.06, 0.36, 10.0, 10.7, 11.1], "RPBE": [-0.03, 0.41, 9.5, 10.2, 10.7], "bonds_at_the_saddle": "Si–H 2.75 Å", "log10_prefactor": 13.8}, {"step": "SiH2* → SiH* + H*", "times": "4", "rev-vdW-DF2": [0.02, 0.31, 10.5, 11.0, 11.4], "r²SCAN+rVV10": [0.13, 0.35, 10.1, 10.7, 11.1], "optB88-vdW": [0.03, 0.34, 10.2, 10.7, 11.2], "RPBE": [0.09, 0.32, 10.4, 10.9, 11.3], "bonds_at_the_saddle": "Si–H 2.15 Å", "log10_prefactor": 13.7}, {"step": "SiH* → Si* + H*", "times": "4", "rev-vdW-DF2": [-0.06, 0.19, 11.5, 11.9, 12.1], "r²SCAN+rVV10": [-0.04, 0.22, 11.2, 11.6, 11.8], "optB88-vdW": [-0.04, 0.22, 11.2, 11.6, 11.8], "RPBE": [-0.04, 0.19, 11.6, 11.9, 12.1], "bonds_at_the_saddle": "Si–H 1.98 Å", "log10_prefactor": 13.5}, {"step": "Si* + F* → SiF*", "times": "3/2", "values": "as above"}, {"step": "SiF* + F* → SiF2*", "times": "3/2", "values": "as above"}, {"step": "SiF2* → SiF2(g)", "times": "3/2", "values": "as above"}, {"step": "2 H* → H2*", "times": "8", "rev-vdW-DF2": [0.09, 0.53, 7.7, 8.7, 9.4], "r²SCAN+rVV10": [0.08, 0.51, 8.0, 8.9, 9.5], "optB88-vdW": [0.07, 0.58, 7.2, 8.2, 9.0], "RPBE": [0.02, 0.5, 8.0, 8.9, 9.6], "bonds_at_the_saddle": "H–H 1.12 Å", "log10_prefactor": 13.3}, {"step": "H2* → H2(g)", "times": "8", "rev-vdW-DF2": [0.39, 0.39, 10.4, 10.9, 11.3], "r²SCAN+rVV10": [0.43, 0.43, 9.9, 10.5, 11.0], "optB88-vdW": [0.38, 0.38, 10.4, 11.0, 11.3], "RPBE": [0.17, 0.17, 12.7, 12.8, 12.9], "log10_prefactor": 14.3}, {"step": "Ti* → Ti(s)", "reaction_energy_eV": {"rev-vdW-DF2": -0.28, "r²SCAN+rVV10": -0.21, "optB88-vdW": -0.27, "RPBE": -0.27}}, {"step": "1/2 Ti(s) + Si* → 1/2 TiSi2(s)", "times": "2", "reaction_energy_eV": {"rev-vdW-DF2": -0.21, "r²SCAN+rVV10": -0.22, "optB88-vdW": -0.13, "RPBE": -0.18}}]}]}, "competing_reactions": {"fastest_steps_of_each_reactant_and_ligand": {"TiF4*": [{"step": "TiF4* → TiF3* + F*", "values": "as above"}, {"step": "TiF4* + Si* → TiF3* + SiF*", "rev-vdW-DF2": [0.02, 0.97, 2.8, 4.6, 5.8], "r²SCAN+rVV10": [-0.05, 1.1, 1.3, 3.4, 4.8], "optB88-vdW": [0.04, 0.97, 2.8, 4.6, 5.8], "RPBE": [-0.05, 0.96, 2.9, 4.6, 5.9], "bonds_at_the_saddle": "Ti–F 3.51 Å, F–Si 2.34 Å", "log10_prefactor": 13.1}, {"step": "TiF4* + SiH3* → TiF3* + SiH3F*", "rev-vdW-DF2": [0.17, 1.11, 0.9, 3.1, 4.6], "r²SCAN+rVV10": [0.23, 1.28, -0.9, 1.6, 3.3], "optB88-vdW": [0.16, 1.04, 1.7, 3.8, 5.2], "RPBE": [0.17, 1.14, 0.6, 2.8, 4.4], "bonds_at_the_saddle": "Ti–F 3.41 Å, F–Si 2.32 Å", "log10_prefactor": 12.9}, {"step": "TiF4* → TiF4(g)", "rev-vdW-DF2": [2.57, 2.57, -10.0, -5.4, -2.2], "r²SCAN+rVV10": [2.91, 2.91, -13.7, -8.5, -4.8], "optB88-vdW": [2.68, 2.68, -11.2, -6.4, -3.1], "RPBE": [1.59, 1.59, 0.4, 3.1, 5.1], "log10_prefactor": 17.1}], "SiH4*": [{"step": "SiH4* → SiH3* + H*", "values": "as above"}, {"step": "SiH4* → SiH4(g)", "rev-vdW-DF2": [1.11, 1.11, 4.5, 6.4, 7.8], "r²SCAN+rVV10": [1.18, 1.18, 3.7, 5.8, 7.2], "optB88-vdW": [1.02, 1.02, 5.5, 7.2, 8.5], "RPBE": [0.44, 0.44, 11.6, 12.3, 12.8], "log10_prefactor": 16.2}, {"step": "SiH4* + F* → SiH3* + HF*", "rev-vdW-DF2": [0.86, 1.87, -6.6, -3.1, -0.7], "r²SCAN+rVV10": [0.77, 1.93, -7.3, -3.7, -1.2], "optB88-vdW": [0.99, 2.0, -8.0, -4.3, -1.8], "RPBE": [0.8, 1.87, -6.6, -3.2, -0.8], "bonds_at_the_saddle": "Si–H 2.18 Å, H–F 1.03 Å", "log10_prefactor": 13.3}]}, "the_precursor_alone": {"about": "One dose and purge of the precursor on the clean face at 400 °C, in rev-vdW-DF2's simulation.", "gases_given_off_less_taken_up_per_nm2": {"TiF4(g)": -4.8, "SiF2(g)": 2.4, "TiF3(g)": 0.71, "SiF4(g)": 0.0089}, "left_on_each_nm2": {"TiF3*": 4.1, "Si*": 2.8, "TiF2*": 0.083}, "doubt": "For its gases to leave at 400 °C, the model's crowding has to weaken their binding: TiF3's by at least 1.4 eV. On a real face they may stay, or react in another way.", "one_of_its_routes": "1/2 TiSi2(s) + TiF4(g) → 1/2 TiSi(s) + TiF3* + 1/2 SiF2(g)", "steps": [{"step": "TiF4(g) → TiF4*", "values": "as above"}, {"step": "TiF4* → TiF3* + F*", "values": "as above"}, {"step": "TiSi2(s) → TiSi(s) + Si*", "times": "1/2", "reaction_energy_eV": {"rev-vdW-DF2": -0.51, "r²SCAN+rVV10": -0.6, "optB88-vdW": -0.61, "RPBE": -0.53}}, {"step": "Si* + F* → SiF*", "times": "1/2", "values": "as above"}, {"step": "SiF* + F* → SiF2*", "times": "1/2", "values": "as above"}, {"step": "SiF2* → SiF2(g)", "times": "1/2", "values": "as above"}]}, "by_thermodynamics": {"about": "Each reactant's most favourable overall reaction by itself or with the film, whatever its rate, among the calculated solids and this network's gases, by rev-vdW-DF2's free energy at 300 °C.", "TiF4": {"reaction": "2 TiSi2(s) + TiF4(g) → 3 TiSi(s) + SiF4(g)", "electronic energy, and free energy at 200, 300 and 400 °C with each gas at 1 bar, in eV": {"rev-vdW-DF2": [-0.56, -0.35, -0.31, -0.28], "r²SCAN+rVV10": [-1.02, -0.81, -0.77, -0.74], "optB88-vdW": [-0.76, -0.55, -0.51, -0.48], "RPBE": [-0.28, -0.07, -0.03, 0.01]}, "agreement": "The functionals agree on the sign at 300 °C, where they differ by up to 0.74 eV, or 183% of its mean size."}, "SiH4": {"reaction": "SiH4(g) → Si(s) + 2 H2(g)", "electronic energy, and free energy at 200, 300 and 400 °C with each gas at 1 bar, in eV": {"rev-vdW-DF2": [-0.24, -0.74, -0.84, -0.94], "r²SCAN+rVV10": [-0.18, -0.69, -0.78, -0.88], "optB88-vdW": [-0.2, -0.7, -0.8, -0.9], "RPBE": [0.0, -0.51, -0.6, -0.7]}, "agreement": "The functionals agree on the sign at 300 °C, where they differ by up to 0.24 eV, or 32% of its mean size."}}, "decomposition_in_the_gas": {"method": "Single points in Gaussian bases in our DFT code, on PBE0-D3(BJ) structures, for the single steps that a search with the learned potential OrbMol-v2 found likeliest. Saddles have transition-state theory's rates, and bonds that break without one a ceiling, from rejoining at every collision. The rates are for 10 Pa of the vapour in 100 Pa of N2, and are forward ones alone, so less is lost where the products rejoin. Surfaces, chains and routes of several steps aren't counted, and can be far faster. Against 5 measured rates of silanes' and aluminium alkyls' eliminations at high pressure, the rates were off by a mean factor of 18.1 in ωB97M-V, 19.8 in PBE0-D3(BJ) and 86.0 in r²SCAN-D4. As free-energy barriers, in ωB97M-V, 8 differences between them of over 0.2 eV (0.68 on average) were 29% off, and 100% had the right sign. So ωB97M-V missed our pass mark (tenfold, with differences under 50% off and 85% right in sign). No transition metal's rate was checked, nor the slowing at low pressure. These rates aren't in the simulation.", "TiF4": {"fastest_at_400_°C": "TiF4 → TiF3 + F", "log10 of a ceiling on the calculated channels' forward rate per second at 200, 300 and 400 °C": {"ωB97M-V": [-42.3, -32.2, -25.2], "PBE0-D3(BJ)": [-42.5, -32.3, -25.3], "r²SCAN-D4": [-46.8, -35.9, -28.3], "ωB97M(2)": [-43.5, -33.2, -26.0], "CCSD(T)": [-43.4, -33.1, -26.0]}}, "SiH4": {"fastest_at_400_°C": "SiH4 → SiH2 + H2", "doubts": ["This molecule is one of the check's. At 837 °C and high pressure, ωB97M-V's rate for single molecules is 7.4 times too slow."], "log10 of the calculated channels' forward rate per second at 200, 300 and 400 °C": {"ωB97M-V": [-13.9, -9.4, -6.3], "PBE0-D3(BJ)": [-14.8, -10.2, -6.9], "r²SCAN-D4": [-15.2, -10.5, -7.2], "ωB97M(2)": [-14.9, -10.2, -7.0], "CCSD(T)": [-14.4, -9.8, -6.7]}}}}, "simulated_growth": {"about": "Simulated every 25 °C. Growth is the metal's atoms a nm² in the last cycle, and counts from 0.15. It's unlimited, as in chemical vapour deposition, if it's over 30 or if a dose of the precursor by itself still deposits over a quarter as much after 200 to 1,900 s of it, on the shared steps, which lack any traps or routes that this cycle's add. That deposit may then still be changing, by tenfold or more. What one reactant deposits otherwise is named at about that share, and etching is a net loss of the metal. Such rates assume an endless supply of gas. Self-limited growth needn't be saturated, since the cycle may clear the residues that stop a reactant by itself. A window is where growth is self-limited, the metal's share of the deposit is within 9 at.% of the film's, the precursor doesn't go on depositing with its residues, and no foreign solid is named. One is named only if it's favoured at the end of every dose (in unlimited growth, of the precursor's), among the elements and the incomplete set of compounds, nearly all binary, that were calculated. The face also has to hold over one atom a nm² of each of its foreign elements, even if only in whole ligands, so a solid may be favoured within a window too. Of several, the one that gains most for each of its atoms is named, though another may be more stable. Where the cycles swing, and no solid passes that test in all of them, one that passes it in over half of them is named. All four functionals put every checked deposition from a halide, a carbonyl or RuO4 too far uphill, by about half of its enthalpy's mean size, so a lack of growth, or etching, may be false even where they agree.", "doubt": "TiF3 leaves as fast as its vapour pressure in the model allows at 275 to 325 °C in rev-vdW-DF2; 375 to 475 °C in r²SCAN+rVV10; 325 to 400 °C in optB88-vdW. That rate is an upper bound, and the pressure can be several powers of ten off, so any etching, onset or end of growth there is unsure. Near or below the simulated amounts of Si*, DFT's layers rebuild the face or react, so their saturation is unsure, and a real face may go on reacting. Whether rev-vdW-DF2 has a window rests on which adsorbates are assumed to crowd each other.", "rev-vdW-DF2": {"°C": [100, 150, 200, 250, 300, 350, 400], "Ti in a cycle": [0, 0, 0, 0, 0, 0, 0.18], "Si in a cycle": [0, 0, 0, 0, 0, 0, 0.36], "Ti from the precursor alone": [0, 0, 0, 0, 0, -0.0076, -0.11], "where_the_layer_swings_from_cycle_to_cycle_so_that_the_last_ones'_mean_is_given": "300 °C", "at_375_°C_where_the_cycles_give_no_growth": {"left_on_each_nm2": {"Si*": 15, "TiF2*": 2.9, "TiF3*": 1.3}, "most_limiting_step": "TiF* → Ti* + F*, in the dose and purge of SiH4. Made ten times faster both ways, it raises the growth a few cycles later from 0.016 to 0.13, the most of 11 tried that pile up no residue. Over the last 20 of 200 more cycles the mean growth is 0.13 with that haste, and 0.016 without. It makes a bare adatom, which real growth may not need."}}, "r²SCAN+rVV10": {"outcomes": {"50 to 450 °C": "no growth of TiSi2", "475 to 500 °C": "self-limited growth", "525 to 575 °C": "self-limited growth; a dose converts or removes nearly all of the main solid within reach, so the amounts may depend on that assumed depth", "600 to 650 °C": "etching; a dose converts or removes nearly all of the main solid within reach, so the amounts may depend on that assumed depth"}, "°C": [100, 150, 200, 250, 300, 350, 400], "Ti in a cycle": [0, 0, 0, 0, 0, 0, 0], "Si in a cycle": [0, 0, 0, 0, 0, 0, 0.0095], "Ti from the precursor alone": [0, 0, 0, 0, 0, 0, -0.046], "at_400_°C_where_the_cycles_give_no_growth": {"left_on_each_nm2": {"Si*": 15, "TiF3*": 2.9, "TiF2*": 1.3}, "most_limiting_step": "TiF* → Ti* + F*, in the dose and purge of SiH4. Made ten times faster both ways, it raises the growth a few cycles later from 0.0047 to 0.026, the most of 12 tried that pile up no residue. Over the last 20 of 200 more cycles the mean growth is 0.026 with that haste, and 0.0047 without. It makes a bare adatom, which real growth may not need."}}, "optB88-vdW": {"°C": [100, 150, 200, 250, 300, 350, 400], "Ti in a cycle": [0, 0, 0, 0, 0, 0.0051, 0.3], "Si in a cycle": [0, 0, 0, 0, 0, 0.01, 0.6], "Ti from the precursor alone": [0, 0, 0, 0, 0, -0.026, -0.14], "at_375_°C_where_the_cycles_give_no_growth": {"left_on_each_nm2": {"Si*": 14, "TiF2*": 2.9, "TiF3*": 1.2}, "most_limiting_step": "TiF* → Ti* + F*, in the dose and purge of SiH4. Made ten times faster both ways, it raises the growth a few cycles later from 0.043 to 0.24, the most of 12 tried that pile up no residue. Over the last 20 of 200 more cycles the mean growth is 0.24 with that haste, and 0.043 without. It makes a bare adatom, which real growth may not need."}}, "RPBE": {"outcomes": {"50 to 350 °C": "no growth of TiSi2", "425 to 450 °C": "self-limited growth; a dose converts or removes nearly all of the main solid within reach, so the amounts may depend on that assumed depth", "475 to 650 °C": "etching; a dose converts or removes nearly all of the main solid within reach, so the amounts may depend on that assumed depth"}, "°C": [100, 150, 200, 250, 300, 350, 400], "Ti in a cycle": [0, 0, 0, 0, 0, 0.15, 1.8], "Si in a cycle": [0, 0, 0, 0, 0, 0.29, 3.6], "Ti from the precursor alone": [0, 0, 0, 0, -0.011, -0.092, "etches all within reach"], "at_350_°C_where_the_cycles_give_no_growth": {"left_on_each_nm2": {"Si*": 14, "TiF2*": 1.7, "TiF3*": 1.6, "F*": 0.085}, "most_limiting_step": "TiF* → Ti* + F*, in the dose and purge of SiH4. Made ten times faster both ways, it raises the growth a few cycles later from 0.15 to 0.58, the most of 10 tried that pile up no residue. Over the last 20 of 200 more cycles the mean growth is 0.58 with that haste, and 0.15 without. It makes a bare adatom, which real growth may not need."}}, "rev-vdW-DF2, if every adsorbate crowds every other": {"50 to 400 °C": "no growth of TiSi2", "425 to 450 °C": "self-limited growth", "475 to 525 °C": "self-limited growth; a dose converts or removes nearly all of the main solid within reach, so the amounts may depend on that assumed depth", "550 to 650 °C": "etching; a dose converts or removes nearly all of the main solid within reach, so the amounts may depend on that assumed depth"}}, "one_simulated_cycle": {"about": "Cycle 3 of rev-vdW-DF2's simulation at 400 °C, on each nm². Only the largest amounts are given.", "doses": [{"dose": "TiF4", "gases_given_off_less_taken_up": {"TiF4(g)": -8.0, "TiF3(g)": 7.8, "SiF2(g)": 2.5}, "left_after_its_purge": {"Si*": 12, "TiF3*": 3.9, "TiF2*": 0.26}, "change_in_solids": {"TiSi2(s)": -0.052, "TiSi(s)": 0.036}}, {"dose": "SiH4", "gases_given_off_less_taken_up": {"H2(g)": 9.2, "SiH4(g)": -4.6, "SiF2(g)": 1.7}, "left_after_its_purge": {"Si*": 15, "TiF2*": 3.2, "TiF3*": 0.76}, "change_in_solids": {"TiSi2(s)": 0.23, "TiSi(s)": -0.036}}]}, "simulated_window_up_to_400_°C": {"rev-vdW-DF2": "400 °C", "r²SCAN+rVV10": "none", "optB88-vdW": "400 °C", "RPBE": "375 to 400 °C", "agreement": "The functionals disagree on whether there is one.", "rev-vdW-DF2, if every adsorbate crowds every other": "none", "rev-vdW-DF2, if a metal atom can join or leave the film with one halogen, as at a kink": "275 to 400 °C"}}